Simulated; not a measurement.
{"series": "Loss of NH3 from In(NH3)Z3 as a neutral molecule, in the gas", "what_changes": "the ligand Z, which stays", "about": "These values are gathered from the members' own records, and the series may have further members that aren't given here. A pair of members is compared in the methods that have both. The methods disagree on it if two put it in opposite orders, each by more than any stated margin, and it's otherwise too close to tell if one is within that margin. Signs are counted likewise. A percentage is null where the mean size is within the margin. Agreement between methods doesn't show that they're right.", "quantities": [{"quantity": "the reaction's enthalpy at 298 K, in kJ/mol", "methods_and_checks": ["Single points, in Gaussian bases, on PBE0-D3(BJ) structures, with shared vibrational and spin–orbit terms. CCSD(T) is in a triple-zeta basis, with MP2's correction to quadruple zeta. A member may never have been made. The check that follows covers only the members that are marked as within it. On 25 measured binding enthalpies of neutral ligands (mostly CO on transition metals, and amines and ethers on group 13), ωB97M-V is off by a mean of 13 kJ/mol (12%), and misses the marks that were set beforehand."], "members": [{"member": "InH3(NH3) (Z = H)", "note": "It's within the check.", "ωB97M-V": 71.9, "PBE0-D3(BJ)": 72.7, "r²SCAN-D4": 76.4, "ωB97M(2)": 74.2, "CCSD(T)": 72.0}, {"member": "InMe3(NH3) (Z = Me)", "note": "It's within the check.", "ωB97M-V": 61.1, "PBE0-D3(BJ)": 59.5, "r²SCAN-D4": 62.7, "ωB97M(2)": 62.1, "CCSD(T)": 61.3}, {"member": "InF3(NH3) (Z = F)", "note": "It's within the check.", "ωB97M-V": 138.0, "PBE0-D3(BJ)": 137.0, "r²SCAN-D4": 139.2, "ωB97M(2)": 139.4, "CCSD(T)": 139.3}, {"member": "InCl3(NH3) (Z = Cl)", "note": "It's within the check.", "ωB97M-V": 120.6, "PBE0-D3(BJ)": 119.3, "r²SCAN-D4": 121.8, "ωB97M(2)": 122.1, "CCSD(T)": 119.5}, {"member": "InBr3(NH3) (Z = Br)", "note": "It's within the check.", "ωB97M-V": 112.4, "PBE0-D3(BJ)": 110.7, "r²SCAN-D4": 112.3, "ωB97M(2)": 114.0, "CCSD(T)": 111.9}], "agreement": {"margin": 4.0, "all methods": {"on_each_member's_sign": {"agree": 5, "disagree": 0}, "on_each_pair's_order": {"agree": 10, "disagree": 0}}, "PBE0-D3(BJ) against ωB97M-V": {"on_each_member's_sign": {"agree": 5, "disagree": 0}, "on_each_pair's_order": {"agree": 10, "disagree": 0}, "mean_difference": -0.96, "mean_absolute_difference_as_percent_of_the_mean_size": 1.3, "mean_absolute_difference_in_changes_between_members_as_percent_of_their_mean_size": 2.8}, "r²SCAN-D4 against ωB97M-V": {"on_each_member's_sign": {"agree": 5, "disagree": 0}, "on_each_pair's_order": {"agree": 10, "disagree": 0}, "mean_difference": 1.68, "mean_absolute_difference_as_percent_of_the_mean_size": 1.7, "mean_absolute_difference_in_changes_between_members_as_percent_of_their_mean_size": 4.7}, "ωB97M(2) against ωB97M-V": {"on_each_member's_sign": {"agree": 5, "disagree": 0}, "on_each_pair's_order": {"agree": 10, "disagree": 0}, "mean_difference": 1.56, "mean_absolute_difference_as_percent_of_the_mean_size": 1.5, "mean_absolute_difference_in_changes_between_members_as_percent_of_their_mean_size": 1.4}, "CCSD(T) against ωB97M-V": {"on_each_member's_sign": {"agree": 5, "disagree": 0}, "on_each_pair's_order": {"agree": 10, "disagree": 0}, "mean_difference": 0.0, "mean_absolute_difference_as_percent_of_the_mean_size": 0.6, "mean_absolute_difference_in_changes_between_members_as_percent_of_their_mean_size": 2.7}}}, {"quantity": "the length of the bond that breaks, in Å", "methods_and_checks": ["Relaxed in PBE0-D3(BJ), in the DFT code. On 33 measured gas-phase bond lengths, PBE0-D3(BJ) is off by a mean of 0.009 Å (0.5%), and passes the marks that were set beforehand."], "members": [{"member": "InH3(NH3) (Z = H)", "PBE0-D3(BJ)": 2.393}, {"member": "InMe3(NH3) (Z = Me)", "PBE0-D3(BJ)": 2.433}, {"member": "InF3(NH3) (Z = F)", "PBE0-D3(BJ)": 2.264}, {"member": "InCl3(NH3) (Z = Cl)", "PBE0-D3(BJ)": 2.284}, {"member": "InBr3(NH3) (Z = Br)", "PBE0-D3(BJ)": 2.295}]}]}